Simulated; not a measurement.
{"formula": "Ba2MgSn6", "space_group": "P-3m1", "property": "electric field gradients and quadrupole couplings", "method": {"name": "r²SCAN", "program": "dft", "known_error": "In our tests on 74 crystals, 83 quadrupole couplings of various elements lay typically 10% from the measured ones, and within 25% four times in five, though small ones can be far off."}, "notes": ["The gradients are for atoms at rest. Vzz is the tensor's principal value of largest size. A coupling is the size of eQVzz/h, for the isotope's tabulated quadrupole moment Q (Stone, IAEA, INDC(NDS)-0833, 2021).", "Spin–orbit coupling is left out, which can move the gradients at and beside Sn. In our tests it moved some heavy elements' by next to nothing, and Bi's in Bi₂Se₃ by over half.", "The remaining notes are on the crystal's structure and ground state.", "r²SCAN puts grey tin, the reference for Sn, about 0.1 eV per atom too far below white tin, the metal (against the real difference in Mehl et al., arXiv:2010.07168). So a metal's formation energy can be about 0.1 eV too high for each Sn atom, as our fit to measured intermetallics also finds, with a wide scatter. That changes its energy above the hull only where elemental Sn is a competing phase."], "caution": "Some of these results are doubtful; see the notes after them.", "values": {"sites": {"Ba": {"Vzz_1e21_V_per_m2": -2.05, "asymmetry": 0.0, "isotope": "137Ba", "quadrupole_coupling_size_MHz": 11.7, "highest_NQR_line_MHz": 5.84}, "Mg": {"Vzz_1e21_V_per_m2": -0.79, "asymmetry": 0.0, "Vzz_axis": "along c", "isotope": "25Mg", "quadrupole_coupling_size_MHz": 3.8, "highest_NQR_line_MHz": 1.14}, "Sn": {"Vzz_1e21_V_per_m2": -11.6, "asymmetry": 0.96}}}, "structure": {"cell": {"a": 7.053, "c": 6.363}, "sites": [["Ba", "2d", "1/3", "2/3", 0.1586], ["Mg", "1a", 0, 0, 0], ["Sn", "6i", 0.1805, 0.8195, 0.6613]], "relaxed_in": "r²SCAN", "starting_structure": "a calculated one from the Alexandria database"}, "ground_state": {"method": "r²SCAN", "program": "dft", "energy_above_hull_meV_per_atom": 35, "magnetic_order": "none"}, "notes_on_the_results": {"notes": ["At Ba and Sn, a coarser mesh of k-points may change the gradient by up to a quarter, or by 0.04 × 10²¹ V/m² where it is small.", "Where the asymmetry is near 1, Vzz's sign and axis say little."]}, "run_times": {"this_property": ["r²SCAN single point with electric field gradients, 2 runs (9 atoms): 9 s (810 k-points) and 17 s (1,440 k-points) on 16 vCPUs (AMD EPYC)."]}}